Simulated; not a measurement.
{"formula": "Sr2Pd3PtSi4", "space_group": "P-4m2", "property": "relaxed structure and formation energy", "method": {"name": "r²SCAN", "program": "dft", "known_error": "On alloys and other crystals with few anions or none in our tests, it missed measured formation enthalpies by 0.05 eV per atom and volumes by 1.5% on average. Its competing phases and elements may have used any of our builds. Put on one zero, their energies agreed within 0.13 meV per atom in nine of ten, but about one magnetic run in fifty ended in another state."}, "notes": ["A learned potential took the relaxation's first steps, and DFT finished it. No distortion of lower symmetry was looked for, except any that an order of spins or orbitals brings, so the crystal may be unstable against one.", "The values with spin–orbit coupling rest on a further run, with no atom moved. All the others leave it out.", "The hull is built from a list of measured and predicted phases of these elements, in the same method. Most of those were relaxed by a learned potential and then loosely by DFT, which in a few left the potential's cell as it was.", "In our tests the cohesive energies of 22 transition metals missed by 0.4 eV per atom on average, and a compound carries its elements' errors in proportion.", "The states at the Fermi level are averaged over about 0.1 eV.", "A label such as Pd1 counts that element's sites, in the structure's order.", "The formation energy is relative to fcc Sr (ferromagnetic in r²SCAN, unlike the real metal; the moments lower that metal by about 8 meV per Sr atom), fcc Pd (ferromagnetic in r²SCAN, unlike the real metal; the moments lower that metal by about 10 meV per Pd atom), fcc Pt and diamond Si.", "Our list of phases has no other structure of this formula, so none was compared."], "values": {"formation_energy_eV_per_atom": -0.786, "energy_above_hull_meV_per_atom": 37, "cohesive_energy_eV_per_atom": 4.81, "band_gap_eV": 0.0, "states_at_fermi_level_per_eV_per_atom": 0.43, "unenhanced_sommerfeld_coefficient_mJ_per_K2_per_mol_of_atoms": 1.01, "density_g_per_cm3": 7.2, "volume_Å3_per_atom": 18.49, "magnetic_order": "none", "formation_energy_with_spin_orbit_eV_per_atom": -0.78, "band_gap_with_spin_orbit_eV": 0.0, "states_at_fermi_level_with_spin_orbit_per_eV_per_atom": 0.43, "dimensions_of_bonding": 3, "is_polar": false, "nearest_neighbours_Å": {"Pd–Si": 2.47, "Pt–Si": 2.47, "Sr–Pd": 3.26}, "neighbours": {"Sr": "6 Pd (4 at 3.26 and 2 at 3.35 Å), 8 Si (4 at 3.28 and 4 at 3.30 Å) and 2 Pt at 3.35 Å [1 more Si at 3.84 Å]", "Pd1": "4 Si at 2.47 Å, 4 Pt at 3.02 Å and 4 Sr at 3.35 Å", "Pd2": "5 Si (4 at 2.48 and 1 at 2.57 Å) and 4 Sr at 3.26 Å", "Pt": "4 Si at 2.47 Å, 4 Pd at 3.02 Å and 4 Sr at 3.35 Å", "Si1 and Si2": "4 Pd at 2.48 Å, 4 Si at 3.02 Å and 4 Sr at 3.28 Å", "Si3": "3 Pd (2 at 2.47 and 1 at 2.57 Å), 2 Pt at 2.47 Å and 4 Sr at 3.30 Å [1 more Sr at 3.84 Å]"}, "shortest_distances_of_other_pairs_Å": {"Pd–Pd": 3.93}, "lowest_mixture_of_other_formulas": [{"formula": "SrPd2Si2", "space_group": "I4/mmm", "share_of_atoms": 0.667, "formation_energy_eV_per_atom": -0.763, "structure_is_from": "the Materials Project"}, {"formula": "Sr2PdPt3Si4", "space_group": "P-4m2", "share_of_atoms": 0.333, "formation_energy_eV_per_atom": -0.942, "structure_is_from": "Alexandria"}], "energy_above_that_mixture_meV_per_atom": 37}, "structure": {"cell": {"a": 4.266, "c": 10.16}, "sites": [["Sr", "2g", 0, 0.5, 0.2547], ["Pd", "1a", 0, 0, 0], ["Pd", "2g", 0, 0.5, 0.6237], ["Pt", "1b", 0.5, 0.5, 0], ["Si", "1c", 0.5, 0.5, 0.5], ["Si", "1d", 0, 0, 0.5], ["Si", "2g", 0, 0.5, 0.877]], "relaxed_in": "r²SCAN", "before_relaxation": {"source": "a calculated one from the Alexandria database", "space_group": "P-4m2", "cell": {"a": 4.271, "c": 10.301}, "sites": [["Sr", "2g", 0, 0.5, 0.2553], ["Pd", "1a", 0, 0, 0], ["Pd", "2g", 0, 0.5, 0.6263], ["Pt", "1b", 0.5, 0.5, 0], ["Si", "1c", 0.5, 0.5, 0.5], ["Si", "1d", 0, 0, 0.5], ["Si", "2g", 0, 0.5, 0.8756]]}}, "notes_on_the_results": {"notes": ["No lower state came from starting with parallel spins."]}, "run_times": {"relaxation_and_ground_state": ["The learned potential PET-MAD, first guess at the structure, which DFT may not use (10 atoms): 13 s on 4 vCPUs (AMD EPYC).", "r²SCAN single point, 5 runs (10 atoms): from 15 s (192 k-points, light settings) to 31 s (192 k-points, spin-polarised, light settings) on 4 vCPUs, summing to 1.8 min.", "r²SCAN relaxation (10 atoms, 196 k-points, 6 steps): 39 s on 4 vCPUs (Intel Xeon).", "r²SCAN single point with band energies (10 atoms, 256 k-points, bands at 126 k-points): 11 s on 16 vCPUs (AMD EPYC).", "r²SCAN single point with density of states (10 atoms, 147 k-points, 1,176-point k-mesh for the density of states): 31 s on 4 vCPUs (Intel Xeon).", "r²SCAN+SOC single point with density of states (10 atoms, 147 k-points, 1,176-point k-mesh for the density of states): 36 s on 16 vCPUs (AMD EPYC).", "Together these used 25 vCPU-minutes."]}}